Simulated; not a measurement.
{"step": "HfCp2Cl* → HfCpCl* + (Cp)*", "abbreviations": {"Cp": "cyclopentadienyl, C5H5"}, "face": "HfSi(210)", "about": "Part of a network of reactions for the thermal atomic layer deposition of HfSi on itself. The slab was cut from the crystal at rev-vdW-DF2's lattice (a = 6.878, b = 3.778, c = 5.234 Å), and is 6.0 Å thick, with its lowest 42% of atoms held and Si outermost. In rev-vdW-DF2 it had the lowest surface energy of 39 endings of 9 low-index faces that aren't polar, each in its smallest cell, at chemical potentials midway between those of the film's equilibria with its two neighbouring solids. In rev-vdW-DF2's tests of this slab with Cl, CO and an adatom, a finer k-mesh than the energies' moved an energy of adsorption by up to 0.004 eV (0.2%), a wider cell (where the site was the same) by 0.009 eV (0.5%), and more held layers by 0.07 eV (4.1%), where the percentages are of those energies' mean size.", "method": "Plane-wave PAW DFT in our DFT code. rev-vdW-DF2 made the structures and vibrations, from starts that learned potentials proposed, and r²SCAN+rVV10, optB88-vdW and RPBE are single points on those structures. optB88-vdW is close kin to rev-vdW-DF2, so their agreement shows little, and RPBE has no dispersion, so it binds large fragments too weakly. A star marks what is adsorbed. Each fragment is alone in its cell on a clean face, where a film that grows is crowded and rough. Energies are electronic, with no zero-point energy unless they say so. The slab is Hf48Si48, with its lowest 40 atoms held, in a cell of 2.14 nm² by 25 Å, with a dipole correction. Its k-mesh is 2×2 shifted for structures and 2×2 shifted for energies, which are extrapolated from a Gaussian smearing of 0.2 eV. Each energy had a search for lower electronic states. rev-vdW-DF2's also tested for a magnet, and the other methods have spin only where it found one. Wavenumbers are with the slab held still, so by the reduced mass the stretch of a bond to one of its atoms is too low, by up to about half where that atom is much the lighter. Reactants and products are each at their lowest found, and apart, from runs that aren't among those timed here. Atoms count as bonded within 1.22 times the sum of their covalent radii plus 0.1 Å, and hollows of different stacking aren't told apart.", "search": "The learned potential PET-MAD began 32 scans, and refined the lowest, which it also tried at 24 other places. Another learned potential climbed from 32 copies of the lowest tops. DFT tried 1 of the lowest paths, and a lower one may exist. Moves between sites and conformers are taken to be faster than the step. One calculator jumped between all these structures, which is the likely cause of any warning on its trajectory's energy.", "known_errors": ["Against 15 barriers of small molecules on Ru, Rh, Ir and NiAl, derived from measurements (three are those of functionals that match molecular beams, one of them RPBE), the mean absolute error was 0.41 eV (46% of the mean size) in rev-vdW-DF2, 0.50 (55%) in r²SCAN+rVV10, 0.35 (39%) in optB88-vdW and 0.16 (18%) in RPBE. On average rev-vdW-DF2 put the 7 from the gas 0.56 eV (77%) too low, the 5 splittings on the surface 0.29 eV (31%) too low and the 3 recombinations 0.28 eV (22%) too high. In rev-vdW-DF2, 29 differences between them of over 0.2 eV (0.87 on average) were 58% off, and 86% had the right sign. So rev-vdW-DF2 missed our pass mark (0.2 eV and 25%, with differences under 50% off and 85% right in sign). RPBE met it. Trends between faces are barely tested. No measured case had a halogen, a precursor or a large ligand, or was on Mo or a silicide.", "In all 26 whole reactions that were checked against tabulated enthalpies (of metal halides, carbonyls and RuO₄), all four methods put the way from the gaseous precursor to the film too far uphill, by a mean 1.6 to 1.9 eV a molecule (47% to 57% of the mean size). Their spread doesn't show this error, and how it's shared among the steps is unknown.", "A random 162 steps were searched again on PET-MAD alone, about three times as hard and from another seed. In rev-vdW-DF2 its top was over 0.1 eV lower (about 14% of a typical barrier) in 24, and that much higher in 11. Only 10 of the lower ones were converged saddles that lead to the products, and those were at most 0.5 eV lower.", "As a test of the program alone, VASP made r²SCAN+rVV10 single points on the same structures for 1099 steps of smaller fragments without spin. Its barriers differed from our DFT code's by a mean 0.004 eV (0.6% of their mean size), and by at most 0.03."], "outcome": "The top is a saddle that was converged on DFT's forces, with a negative curvature along its mode. DFT relaxations from its two sides gave the structures before and after it. Those could stop at 0.05 eV/Å, so either may be a shelf and no true minimum.", "top_above_the_reactants_eV": {"rev-vdW-DF2": 0.35, "r²SCAN+rVV10": 0.37, "optB88-vdW": 0.32, "RPBE": 0.21, "range": "0.16 eV, 51% of their mean size (0.05 eV without RPBE)"}, "reaction_energy_eV": {"rev-vdW-DF2": -0.48, "r²SCAN+rVV10": -0.42, "optB88-vdW": -0.46, "RPBE": -0.75, "range": "0.33 eV, 63% of their mean size (0.06 eV without RPBE)", "signs": "agree"}, "rates": {"about": "By transition-state theory, at kT/h over the highest in free energy of the top and the two sides, with no tunnelling, diffusion or count of equivalent paths. Where two fragments meet, a constant is per site, and is to be multiplied by both coverages. The adsorbate's atoms vibrate harmonically on a rigid slab, with imaginary modes and those under 50 cm⁻¹ raised to that, which understates the entropy of what is loosely bound.", "°C": [200, 300, 400], "forward": {"rev-vdW-DF2_zero_point_change_to_the_top_eV": -0.01, "rev-vdW-DF2_prefactor_over_the_top_at_300_°C_per_s": "6.6e+12", "log10_rate_constant_per_s": {"rev-vdW-DF2": [9.1, 9.8, 10.3], "r²SCAN+rVV10": [9.0, 9.7, 10.2], "optB88-vdW": [9.5, 10.1, 10.5], "RPBE": [10.6, 11.0, 11.3], "range": [1.6, 1.3, 1.1], "range_without_RPBE": [0.5, 0.4, 0.3]}}, "backward": {"rev-vdW-DF2_zero_point_change_to_the_top_eV": -0.06, "rev-vdW-DF2_prefactor_over_the_top_at_300_°C_per_s": "3.4e+12", "log10_rate_constant_per_s": {"rev-vdW-DF2": [4.3, 5.7, 6.8], "r²SCAN+rVV10": [4.7, 6.1, 7.1], "optB88-vdW": [4.7, 6.1, 7.1], "RPBE": [2.9, 4.6, 5.8], "range": [1.8, 1.5, 1.3], "range_without_RPBE": [0.4, 0.4, 0.3]}}}, "in_rev-vdW-DF2": {"apart": {"HfCp2Cl*": "Hf to 3 Hf and 2 Si; C to 1 Hf (×3); H to 1 Hf; Cl to 1 Hf", "HfCpCl*": "Hf to 4 Hf and 2 Si; C to 1 Hf; Cl to 1 Hf", "(Cp)*": "C to 1 Hf (×5)"}, "along_the_path": {"before": {"eV_against_the_top_on_the_structures_mesh": -0.31, "parting_Hf1–C2_Å": 2.49, "bonded": "Hf to 3 Hf and 2 Si; C to 1 Hf (×2); H to 1 Hf; Cl to 1 Hf"}, "top": {"eV_against_the_top_on_the_structures_mesh": 0.0, "parting_Hf1–C2_Å": 2.85, "bonded": "Hf to 3 Hf and 2 Si; C to 1 Hf (×3); H to 1 Hf; Cl to 1 Hf"}, "after": {"eV_against_the_top_on_the_structures_mesh": -0.83, "parting_Hf1–C2_Å": 4.12, "bonded": "Hf to 4 Hf and 2 Si; C to 1 Hf (×6); Cl to 1 Hf"}}, "at_the_top": {"bonds_to_the_slab_Å": {"Hf1–Si(s)": [2.65, 2.73], "Hf1–Hf(s)": [3.33, 3.47, 3.57], "C6–Hf(s)": [2.5], "C8–Hf(s)": [2.54], "C20–Hf(s)": [2.67], "H21–Hf(s)": [2.22], "Cl22–Hf(s)": [2.59]}, "own_bonds_Å": {"Hf1–C2": 2.85, "Hf1–H3": 2.33, "C2–C4": 1.42, "C4–C6": 1.42, "C6–C8": 1.44, "C2–C10": 1.42, "C8–C10": 1.42, "Hf1–C12": 2.48, "Hf1–C14": 2.54, "C12–C14": 1.41, "Hf1–C16": 2.54, "C14–C16": 1.42, "Hf1–C18": 2.48, "C16–C18": 1.42, "Hf1–C20": 2.43, "C12–C20": 1.44, "C18–C20": 1.44, "Hf1–Cl22": 2.52}, "bader_charge_e": -0.23, "bader_charges_e": {"Hf1": 1.64, "C2": -0.16, "C4": -0.08, "C6": -0.2, "C8": -0.2, "C10": -0.09, "C12": -0.16, "C14": -0.12, "C16": -0.14, "C18": -0.16, "C20": -0.3, "Cl22": -0.69}, "work_function_eV": {"clean": 4.4, "with_it": 3.94}, "d_band_centre_of_the_bonded_atoms_when_clean_eV": 1.39, "largest_move_of_a_slab_atom_Å": 0.41, "wavenumbers_cm-1": "74i 39 54 60 76 100 103 110 122 138 156 166 198 254 262 272 273 287 577 587 588 589 709 729 756 766 796 803 810 815 821 834 846 868 900 910 957 980 995 1027 1034 1045 1047 1058 1108 1112 1208 1224 1312 1333 1333 1361 1395 1401 1409 1412 2752 2984 3116 3123 3124 3127 3130 3139 3143 3150", "structure_Å": "Hf1 0.00 0.00 1.68; C2 -2.34 -1.16 2.83; H3 -1.58 -0.53 3.32; C4 -3.67 -0.72 2.60; H5 -4.02 0.30 2.68; C6 -4.47 -1.87 2.36; H7 -5.55 -1.88 2.36; C8 -3.60 -3.02 2.36; H9 -3.91 -4.06 2.32; C10 -2.29 -2.57 2.65; H11 -1.42 -3.21 2.74; C12 2.16 0.55 2.78; H13 2.76 1.38 2.42; C14 1.22 0.57 3.83; H15 0.92 1.45 4.40; C16 0.71 -0.74 4.01; H17 -0.03 -1.05 4.75; C18 1.32 -1.59 3.05; H19 1.16 -2.66 2.93; C20 2.22 -0.80 2.26; H21 3.13 -1.22 1.77; Cl22 -1.11 2.18 2.29; Si(s) 0.33 0.14 -0.94; Hf(s) -0.46 -2.45 -0.87; Hf(s) -1.11 2.44 -0.29; Hf(s) 2.54 -1.18 -0.36; Si(s) -1.99 -0.15 -0.18; Hf(s) -3.77 -2.14 -0.02"}}, "notes": ["Whatever has over nine atoms other than H is in a wider cell than the rest. Each energy is taken against its own cell's clean slab."], "run_times": ["a search for a fragment's poses with the learned potential PET-MAD (118 atoms): 1,170 s on 16 vCPUs (AMD EPYC).", "a search for a step's saddles with the learned potential PET-MAD (118 atoms): 2,342 s on 16 vCPUs (AMD EPYC).", "rev-vdW-DF2 search for a saddle and its ends in our DFT code, with the learned potential PET-MAD choosing the steps (118 atoms): 2,167 s on 16 vCPUs (Intel Xeon).", "rev-vdW-DF2 relaxation of a slab in our DFT code (96 atoms): 89 s on 16 vCPUs (AMD EPYC).", "rev-vdW-DF2 single point on a slab in our DFT code, with a search for lower electronic states, 3 runs (96 to 118 atoms): 130 to 1,326 s each on 16 vCPUs (AMD EPYC, Intel Xeon).", "r²SCAN+rVV10 single point on a slab in our DFT code, with a search for lower electronic states, 2 runs (96 to 118 atoms): 319 to 327 s each on 16 vCPUs (Intel Xeon).", "optB88-vdW single point on a slab in our DFT code, with a search for lower electronic states, 2 runs (96 to 118 atoms): 99 to 138 s each on 16 vCPUs (AMD EPYC, Intel Xeon).", "RPBE single point on a slab in our DFT code, with a search for lower electronic states, 2 runs (96 to 118 atoms): 66 to 71 s each on 16 vCPUs (AMD EPYC).", "searches for saddles and their ends with a learned potential, and not DFT (118 atoms): 41 s on one shared H100.", "rev-vdW-DF2 force constants of an adsorbate by finite differences in our DFT code, 4 runs (118 atoms): 1,187 to 3,026 s each on 16 vCPUs (AMD EPYC, Intel Xeon)."]}